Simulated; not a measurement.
{"formula": "C14H12CuN4O4", "space_group": "P2_1/c", "property": "relaxed structure and formation energy", "method": {"name": "r²SCAN+rVV10", "program": "dft", "known_error": "On molecular and organic crystals with hydrogen in our tests, none with a Hubbard U, it put 14 formation energies 0.1 eV per atom below their measured enthalpies, and made volumes 5% too small, on average. Its competing phases and elements may have used one too. Put on one zero, their energies agreed within 0.13 meV per atom in nine of ten, but about one magnetic run in fifty ended in another state."}, "notes": ["The hull is built from a list of measured and predicted phases of these elements, in the same method. Most of those were relaxed by a learned potential and then loosely by DFT, which in a few left the potential's cell as it was.", "In our tests the cohesive energies of 22 transition metals missed by 0.4 eV per atom on average, and a compound carries its elements' errors in proportion.", "The formation energy leaves out zero-point energy, which matters with so much hydrogen.", "An organic compound can lie far above the hull and still keep, since its bonds change only over high barriers.", "The groups are judged by their atoms' distances, and leave out bonds to metals.", "A label such as C1 counts that element's sites, in the structure's order.", "The formation energy is relative to fcc Cu, graphite, O₂ molecules, N₂ molecules and H₂ molecules.", "Our list of phases has no other structure of this formula, so none was compared.", "r²SCAN binds monovalent Cu in oxides too weakly against divalent Cu and the metal, by about 0.1 eV for each Cu atom in our test against measurement. So it makes Cu₂O unstable against CuO and Cu, though the real one is stable.", "Without a U, the gap in r²SCAN+rVV10 of a compound with moments on an open d shell can be several times too narrow.", "r²SCAN+rVV10 can choose the wrong magnetic order, or give one to a crystal that really has none."], "caution": "Some of these results are doubtful; see the notes after them.", "values": {"formation_energy_eV_per_atom": -0.219, "energy_above_hull_meV_per_atom": 240, "cohesive_energy_eV_per_atom": 5.1, "band_gap_eV": 1.83, "gap_is_direct": false, "least_direct_gap_eV": 2.46, "density_g_per_cm3": 1.82, "volume_Å3_per_atom": 9.47, "magnetic_order": "ferromagnetic", "kind_of_order_is_decided_in_this_method": false, "net_moment_μB_per_formula_unit": 1.0, "covalent_groups_of_non_metals_per_formula_unit": {"CHO2": 2, "C12H10N4": 1}, "dimensions_of_bonding": 1, "is_polar": false, "nearest_neighbours_Å": {"C–H": 1.08, "C–O": 1.24, "C–N": 1.32, "C–C": 1.36, "Cu–O": 1.96}, "neighbours": {"Cu": "4 O (2 at 1.96 and 2 at 2.72 Å) and 2 N at 1.97 Å [CuO₂N₂ square]", "C1": "1 H at 1.10 Å and 2 O at 1.24 and 1.28 Å (O–C–O 126°)", "C2": "1 H at 1.08 Å and 2 N at 1.32 and 1.35 Å (N–C–N 110°)", "C3 and C5": "1 H at 1.08 Å and 2 C at 1.38 to 1.39 Å (C–C–C 119 to 120°)", "C4 and C6": "1 H at 1.08 Å, 1 C at 1.36 Å and 1 N at 1.38 Å (C–C–N 106 to 109°)", "C7": "2 C at 1.39 Å and 1 N at 1.42 Å", "O1": "1 C at 1.28 Å and 1 Cu at 1.96 Å (C–O–Cu 107°)", "O2": "1 C at 1.24 Å and 1 Cu at 2.72 Å (C–O–Cu 73°)", "N1": "2 C at 1.32 and 1.38 Å (107° apart) and 1 Cu at 1.97 Å", "N2": "3 C (1 at 1.35, 1 at 1.38 and 1 at 1.42 Å)", "H1, H2, H3, H4, H5 and H6": "1 C at 1.08 to 1.10 Å"}, "shortest_distances_of_other_pairs_Å": {"Cu–C": 2.63}, "lowest_mixture_of_other_formulas": [{"formula": "NH4CH2O2N", "space_group": "Ibam", "share_of_atoms": 0.629, "formation_energy_eV_per_atom": -0.731, "structure_is_from": "the Materials Project"}, {"formula": "C", "share_of_atoms": 0.343}, {"formula": "Cu", "share_of_atoms": 0.029}], "energy_above_that_mixture_meV_per_atom": 240}, "structure": {"cell": {"a": 8, "b": 10.231, "c": 8.489, "beta": 107.49}, "sites": [["Cu", "2a", 0, 0, 0], ["C", "4e", 0.0422, 0.2421, 0.9134], ["C", "4e", 0.2291, 0.5019, 0.2867], ["C", "4e", 0.3206, 0.0026, 0.4769], ["C", "4e", 0.3266, 0.6417, 0.4854], ["C", "4e", 0.384, 0.0369, 0.3478], ["C", "4e", 0.4346, 0.6502, 0.3883], ["C", "4e", 0.4365, 0.5329, 0.1286], ["O", "4e", 0.0525, 0.6457, 0.6567], ["O", "4e", 0.1402, 0.2436, 0.0575], ["N", "4e", 0.1997, 0.5489, 0.4212], ["N", "4e", 0.3696, 0.5618, 0.2615], ["H", "4e", 0.0321, 0.1717, 0.3327], ["H", "4e", 0.1596, 0.0769, 0.7097], ["H", "4e", 0.1808, -0.0004, 0.4579], ["H", "4e", 0.2947, 0.0652, 0.2294], ["H", "4e", 0.3301, 0.6944, 0.596], ["H", "4e", 0.451, 0.2092, 0.103]], "relaxed_in": "r²SCAN+rVV10", "before_relaxation": {"source": "a measured one from the Crystallography Open Database", "space_group": "P2_1/c", "cell": {"a": 8.097, "b": 10.426, "c": 8.572, "beta": 107.02}, "sites": [["Cu", "2a", 0, 0, 0], ["C", "4e", 0.0398, 0.238, 0.9177], ["C", "4e", 0.2297, 0.5002, 0.2862], ["C", "4e", 0.3228, 0.002, 0.4769], ["C", "4e", 0.3231, 0.6406, 0.4782], ["C", "4e", 0.3879, 0.0343, 0.349], ["C", "4e", 0.429, 0.6481, 0.3827], ["C", "4e", 0.4355, 0.5308, 0.1269], ["O", "4e", 0.0513, 0.6438, 0.6519], ["O", "4e", 0.1385, 0.2395, 0.0581], ["N", "4e", 0.1985, 0.5481, 0.4184], ["N", "4e", 0.3674, 0.5593, 0.2596], ["H", "4e", 0.0314, 0.187, 0.3573], ["H", "4e", 0.166, 0.0647, 0.7214], ["H", "4e", 0.2043, 0.0025, 0.4618], ["H", "4e", 0.3136, 0.0581, 0.2482], ["H", "4e", 0.3327, 0.6903, 0.5706], ["H", "4e", 0.4762, 0.2019, 0.1032]]}}, "measured": ["Measured at an unlisted temperature: a = 8.097 Å, b = 10.426 Å, c = 8.572 Å and β = 107.02° (Chen, Acta Crystallographica E, 2011; COD 2230842). The relaxed volume is 4.2% smaller. In the measured cell, the relaxed fractional coordinates put every atom but H within 0.07 Å of its measured place, and every H within 0.27 Å. A measured place of H is often rough, above all where it was found with X-rays, which hardly see H and put it too near the atom that it is bonded to."], "notes_on_the_results": {"notes": ["DFT reaches this structure both by itself and after a learned potential has taken the relaxation's first steps. No distortion of lower symmetry was looked for, except any that an order of spins or orbitals brings, so the crystal may be unstable against one.", "The lowest orders that were compared lie within 1 meV per magnetic atom of each other, so in this method the crystal would order only below about 10 K, if at all, unless other pairs of spins couple more strongly.", "The strongest bonds, judged by their lengths, form chains, and the shortest contact between those is H–H at 2.21 Å. Between atoms other than H it is C–O at 3.14 Å.", "The magnetic order is undecided, since the lowest states are too close to rank with confidence.", "The band gap runs from the top of the valence bands at Γ in the majority spin to the bottom of the conduction bands at the zone-boundary point k = (0.5, 0, 0) in the other. The least direct gap within one spin lies at a point near k = (0.5, 0.33, 0). Here k is in the reciprocal axes of the conventional cell."]}, "run_times": {"relaxation_and_ground_state": ["The learned potential PET-MAD, first guess at the structure, which DFT may not use (70 atoms): 57 s on 4 vCPUs (AMD EPYC).", "r²SCAN+rVV10 single point, 11 runs: from 8 s (70 atoms, 16 k-points, light settings) to 38 s (140 atoms, 12 k-points, spin-polarised, light settings) on 16 vCPUs (AMD EPYC), summing to 4.2 min.", "r²SCAN+rVV10 relaxation, 4 runs (70 atoms, spin-polarised): from 44 s (8 k-points, 11 steps) to 1.9 min (16 k-points, 15 steps) on 16 vCPUs (AMD EPYC), summing to 4.5 min.", "r²SCAN+rVV10 single point with band energies, 3 runs (70 atoms, 60 k-points, spin-polarised): from 45 s (bands at 15 k-points) to 2.4 min (bands at 69 k-points) on 16 vCPUs, summing to 4.3 min.", "Together these used 3.5 vCPU-hours."]}}